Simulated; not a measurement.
{"formula": "C", "space_group": "Fd-3m", "property": "relaxed structure and ground state", "method": {"name": "r²SCAN+D4", "program": "dft", "in_general": "The crystal is relaxed with density functional theory in a plane-wave PAW code, using r²SCAN+D4, with spin. That is r²SCAN, a meta-GGA functional, with the D4 correction for dispersion forces. DFT starts from a learned potential's guess (PET-MAD or PET-OMat) where that lies near the starting structure, and from the starting structure too where the guess goes far. A few collinear magnetic orders are tried wherever a moment survives, and the relaxation keeps the starting symmetry unless such an order lowers it. All this is at 0 K, for perfectly ordered crystals, without zero-point energy, spin–orbit coupling or a Hubbard U. D4 adds an attraction between pairs of atoms, whose strength goes by their elements, their numbers of neighbours and their estimated charges, and a term for triples. For many elements the pairs' strength can change abruptly with the number of neighbours, which put steps of up to 40 meV per atom in the energies of their measured crystals as we scaled the cells. Such steps turned up with Be, Na, Mg, K, Ca, Cr, Mn, Fe, Co, Ni, Rb, Sr, Tc, Ru, Pd, In, Sn, Cs, Ba, Eu, Re, Os, Tl and Pb, though seldom with some of them. Smaller ones, of up to about 7 meV per atom, also turned up with some of the other elements, most often Mo and W."}, "structure": {"origin_choice": 2, "cell": {"a": 3.555}, "sites": [["C", "8a", 0.125, 0.125, 0.125]], "relaxed_in": "r²SCAN+D4", "starting_structure": "a measured one from the Crystallography Open Database", "before_relaxation": {"space_group": "Fd-3m", "origin_choice": 2, "cell": {"a": 3.567}, "sites": [["C", "8a", 0.125, 0.125, 0.125]]}}, "values": {"volume_Å3_per_atom": 5.61, "density_g_per_cm3": 3.55, "formation_energy_eV_per_atom": 0.098, "band_gap_eV": 4.37, "least_direct_gap_eV": 5.91, "magnetic_order": "none"}, "measured": ["Measured at 293 K: a = 3.567 Å (Houben et al., Journal of Applied Crystallography, 2023; COD 2300702). The relaxed volume is 1.0% smaller."], "notes_on_the_results": {"notes": ["Relaxed C: space group Fd-3m, 2 atoms in the primitive cell, 5.61 Å³ per atom, 3.55 g/cm³", "Neighbours: C has 4 C at 1.54 Å.", "Formation energy: 0.098 eV per atom, from graphite (space group P6_3/mmc).", "Magnetism: no moments survive from a start with parallel spins.", "Band gap (r²SCAN+D4): 4.37 eV, indirect, from Γ to a point near k = (0.72, 0, 0). The least direct gap is 5.91 eV, at Γ. Here k is in the reciprocal axes of the conventional cell."]}, "run_times": {"this_calculation": ["r²SCAN+D4 single point, 2 runs (2 atoms): 1 s (9×9×9 k-mesh, spin-polarised) and 1 s (15×15×15 k-mesh) on 4 vCPUs (Intel Xeon).", "r²SCAN+D4 relaxation (2 atoms, 9×9×9 k-mesh, 4 steps): 2 s on 4 vCPUs (Intel Xeon).", "r²SCAN+D4 single point with band energies, 2 runs (2 atoms, 9×9×9 k-mesh): 1 s (bands at 146 k-points) and 1 s (bands at 8 k-points) on 4 vCPUs (Intel Xeon).", "Together these used 24 vCPU-seconds."]}}